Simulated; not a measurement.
{"formula": "La5MgS8", "space_group": "I-4", "property": "Bader charges", "method": {"name": "r²SCAN, with Bader's analysis of the density", "program": "our DFT code", "known_error": "In our tests on over 100 crystals, our DFT code's and VASP's mean charges of an element differed by 0.01 e in the median, and by about 0.3 e at most, in perchlorates, where our DFT code's match a calculation with all the electrons."}, "notes": ["Sites are numbered by element in the order of the structure's list, and are given only where an element's atoms differ by 0.05 e or more.", "A Bader charge is not an oxidation state: in a salt it's usually smaller, and in an alloy it also counts how the atoms share the space.", "Our own script averages the atoms' charges, and gives any maximum of the density on a bond between two like atoms of a non-metal or metalloid to those atoms.", "Electrons between the atoms, as in an electride, count as an atom's unless the density has a maximum there."], "values": {"mean_charges_e": {"La": 1.84, "Mg": 1.7, "S": -1.36}, "charges_of_unlike_sites_e": {"La1": 1.78, "La2": 1.86, "S1": -1.39, "S2": -1.34}, "mean_basin_volumes_Å3": {"La": 20.7, "Mg": 6.9, "S": 27.5}}, "structure": {"cell": {"a": 8.642, "c": 8.854}, "sites": [["La", "2a", 0, 0, 0], ["La", "8g", 0.134, 0.2555, 0.6148], ["Mg", "2c", 0, 0.5, 0.25], ["S", "8g", 0.0585, 0.1978, 0.2936], ["S", "8g", 0.0801, 0.3201, 0.9332]], "relaxed_in": "r²SCAN", "starting_structure": "a calculated one from the Alexandria database"}, "ground_state": {"method": "r²SCAN", "program": "our DFT code", "energy_above_hull_meV_per_atom": 69, "magnetic_order": "none"}, "notes_on_the_results": {"notes": ["The remaining notes are on the crystal's structure and ground state.", "The ground state's Fermi level lies about 0.5 eV above a gap of about 2.2 eV, with 1 electron between them for every 14 atoms."]}, "run_times": {"this_property": ["Our DFT code, r²SCAN single point with Bader charges (14 atoms, 256 k-points): 19 s on 16 vCPUs (AMD EPYC)."]}}